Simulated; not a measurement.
{"formula": "MgZn2As2", "space_group": "P-3m1", "property": "refractive index and optical absorption", "method": {"name": "r²SCAN by independent particles, moved to HSE06's gap, without excitons, local fields, phonons or spin–orbit coupling", "program": "dft", "known_error": "In our tests on 54 crystals with direct gaps over 1.2 eV, it missed the refractive index measured below the gap by 3% on average, while Abbe numbers were about a quarter too high, and absorption near the edge was often only half the measured."}, "caution": "Some of these results are doubtful; see the notes after them.", "values": {"refractive_index_at_long_wavelengths": 3.45, "electronic_permittivity": 11.9, "refractive_index_at_589_nm": 4.19, "refractive_index_at_589_nm_by_polarisation": {"across c": 4.18, "along c": 4.21}, "birefringence_at_long_wavelengths": 0.042, "birefringence_at_589_nm": 0.039, "abbe_number": null, "onset_of_direct_absorption_at_1_per_μm_eV": 1.83, "onset_above_band_gap_eV": 1.14, "onset_of_direct_absorption_at_10_per_μm_eV": 2.33, "direct_absorption_at_589_nm_per_μm": 2.6, "efficiency_of_an_ideal_solar_cell_0.5_μm_thick_by_direct_absorption_percent": 6.8}, "structure": {"cell": {"a": 4.05, "c": 6.688}, "sites": [["Mg", "1a", 0, 0, 0], ["Zn", "2d", "1/3", "2/3", 0.3732], ["As", "2d", "1/3", "2/3", 0.7605]], "relaxed_in": "r²SCAN", "starting_structure": "a calculated one, made by putting other elements into a structure from the Materials Project or the Crystallography Open Database and relaxing it with the learned potential PET-OMat"}, "ground_state": {"method": "r²SCAN", "program": "dft", "energy_above_hull_meV_per_atom": 0, "magnetic_order": "none"}, "notes_on_the_results": {"notes": ["Every transition is moved up by 0.34 eV, which makes the least direct gap 1.56 eV, as in HSE06. The band gap in HSE06 is 0.69 eV, and without phonons nothing is absorbed between the two.", "The transition across r²SCAN's least direct gap, at Γ, is forbidden or nearly so: its Kane energy 2|p|²/m is under 0.01 eV. The first transition at that point whose mean Kane energy is 1 eV or more lies 0.18 eV higher.", "The polarisations' onsets lie close together: their spread, from where one reaches 1 per μm to where all do, is 0.08 eV.", "Up to 9 eV, the mean ε₂, smoothed, has a peak of 25 at 4.2 eV.", "Light of 589 nm lies above the direct gap, so the index there is the real part of a complex one, which we haven't tested and which can change fast with the wavelength. The mean index rises by 0.4750 from 656 to 486 nm, for an Abbe number of 6.7, which doesn't count, since the crystal absorbs at or near those wavelengths.", "Sunlight (AM1.5G) offers 60.9 mA/cm² above the band gap of 0.69 eV, of which a film 500 nm thick on a mirror, with no reflection at its front, absorbs 19.2 by direct transitions. With only the radiative loss of a perfect absorber with that gap, a film's efficiency would be 6.8%. With so indirect a gap a real film also absorbs with a phonon's help, as silicon does, and could be far more efficient.", "Spin–orbit coupling, which is left out, narrows the band gap by 0.09 eV, and may move the onsets by as much.", "The onsets share the error of HSE06's gap. In our tests on 27 semiconductors to which it gave under 1 eV, HSE06 missed the measured gap by 0.2 eV on average.", "The remaining notes are on the crystal's structure and ground state.", "In r²SCAN, a gap as narrow as this crystal's is often half the real one, or less."]}, "run_times": {"this_property": ["HSE06 single point with band energies (5 atoms, 196 k-points, bands at 3 k-points): 13 s on 16 vCPUs (AMD EPYC).", "r²SCAN single point with independent-particle optics, 2 runs (5 atoms, 450 k-points): 8 s (1 k-point for the optics, 8 empty bands) and 2.9 min (20 empty bands) on 4 vCPUs (AMD EPYC).", "Together these used 16 vCPU-minutes."]}}